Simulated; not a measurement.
{"material": "amorphous SiO₂ on SiGe₃", "family": "amorphous insulators on silicon, germanium and other cubic channels", "design": {"channel": "SiGe3", "host": "Si", "guest": "Si", "share": 0.5, "nitrogen": 0}, "what": "one periodic stack of amorphous SiO₂ and SiGe₃(001), with two interfaces", "formula": "Ge64O108Si70", "method": "A stack is periodic, with two abrupt interfaces on SiGe₃(001), and has no native oxide, interlayer, hydrogen or fixed charge. The insulator has just enough extra anions to take the electrons of the faces' cut bonds. The channel is an unstrained, ordered cell of eight atoms, and not a random alloy. The insulator was melted and quenched between the faces by the learned potential PET-MAD, with every mass set to 25 u, under restraints that keep the channel whole, its back bonds free of anions, the anions apart and the film unpolarised. Then r²SCAN relaxed it for up to about eight steps at one k-point, with the channel's inner planes held, and lined up the two sides by the potentials at their atoms. The insulator's edges are medians over 6 cells of the glass alone, which PET-MAD quenched and r²SCAN relaxed. They are from PBE0 with 1/ε∞ of exact exchange, in one snapshot of PET-MAD's zero-point and 300 K vibrations. The channel's edges are HSE06's at r²SCAN's lattice, with the valence edge raised as spin–orbit coupling raises r²SCAN's. The code is our DFT code, but for the channel's lattice and spin–orbit shift and the glass's ε∞, which are VASP's.", "check_against_measurements": {"summary": "This method failed its check, against internal photoemission from one group on 12 channels and photoemission from seven groups on silicon. Between channels, a change in the insulator's conduction edge over the channel's valence edge was 0.68 eV off (root mean square), where 0.5 was allowed and predicting no change gives 0.70. A change of insulator was 0.69 eV off for electrons, against 0.64, and 0.87 for holes, against 0.92. Without silica, both were about twice as far off as predicting no change. Against internal photoemission, the conduction edges of insulators other than silica lay 0.5 eV too low on silicon, on average, and 0.5 eV too high on germanium. Barriers for holes were 0.7 eV too high on average, and Al₂O₃'s and HfO₂'s on silicon 0.9 to 2.3 eV too high. Nine of the alloy channels weren't compared, SiGe among them. The channel's gap, which the barrier for electrons subtracts, is unchecked, as are the density, the permittivity and the bonds.", "properties": {}}, "caveats": ["The potential feels no long-range field, and it sets where the ions near the interface end up, and so the interface's dipole. Melting eight pairs again in r²SCAN moved their mean barriers by up to 0.7 eV, and the standard errors leave that out.", "A stack has a gap if r²SCAN gives it over 0.3 eV at its one k-point. The others are averaged in, and the mean is unsound if they are the majority.", "By our own rule, a cell is partly crystallised if its cations' strongest Bragg peak is over half a perfect crystal's. Glassy ones have 0.15 to 0.4 of it, and some lie between.", "The hybrid's gaps of these glasses can miss those of real films by about 2 eV either way. Silica's is 9.9 eV against a measured 8.9 (Afanas'ev and Stesmans, 2000)."], "this_stack": {"electron_barrier_ev": 4.534, "hole_barrier_ev": 4.479, "r2scan_gap_at_one_k_point_ev": 0.096}, "mean_of_all_stacks": {"electron_barrier_ev": 3.938, "hole_barrier_ev": 5.075, "percent_with_a_gap": 80.0}, "partly_crystallised": false, "strongest_bragg_peak_of_the_cations": 0.196, "mean_atom_of_the_channel_faces": {"bonds_to_insulator_anions": 2.0, "bonds_to_insulator_cations": 0.062, "bonds_along_the_face": 0.0, "share_with_under_four_bonds": 0.188}, "largest_force_left_ev_angstrom": 0.195, "quench_ps": 13.8, "structure_from_learned_potential": {"lattice_angstrom": [[11.229, 0.0, 0.0], [0.0, 11.229, 0.0], [0.0, 0.0, 33.059]], "sites_fractional": [["Ge", 0.0026, 0.9959, 0.4296], ["Ge", 0.1848, 0.2247, 0.4454], ["Ge", 0.0152, 0.5141, 0.4239], ["Ge", 0.2167, 0.7277, 0.4164], ["Ge", 0.5073, 0.0048, 0.4155], ["Ge", 0.7927, 0.2775, 0.4221], ["Ge", 0.5067, 0.5091, 0.4314], ["Ge", 0.7789, 0.772, 0.4222], ["Ge", 0.3563, 0.1377, 0.3857], ["Ge", 0.3764, 0.6176, 0.3836], ["Ge", 0.8862, 0.1203, 0.3819], ["Ge", 0.8724, 0.6182, 0.381], ["Si", 0.1344, 0.3663, 0.3873], ["Si", 0.1217, 0.8846, 0.3804], ["Si", 0.6312, 0.3814, 0.3859], ["Si", 0.6302, 0.8689, 0.3791], ["Si", 0.2538, 0.0021, 0.3405], ["Si", 0.2488, 0.4923, 0.3421], ["Si", 0.7508, 0.9995, 0.3399], ["Si", 0.7466, 0.497, 0.3403], ["Ge", 0.0074, 0.2531, 0.341], ["Ge", 0.0009, 0.7494, 0.3404], ["Ge", 0.4999, 0.2507, 0.3431], ["Ge", 0.4995, 0.7471, 0.3402], ["Ge", 0.1264, 0.1236, 0.2972], ["Ge", 0.3736, 0.3764, 0.2972], ["Ge", 0.1264, 0.6236, 0.2972], ["Ge", 0.3736, 0.8764, 0.2972], ["Ge", 0.6264, 0.1236, 0.2972], ["Ge", 0.8736, 0.3764, 0.2972], ["Ge", 0.6264, 0.6236, 0.2972], ["Ge", 0.8736, 0.8764, 0.2972], ["Ge", 0.0014, 0.9986, 0.2538], ["Ge", 0.2486, 0.2514, 0.2538], ["Ge", 0.0014, 0.4986, 0.2538], ["Ge", 0.2486, 0.7514, 0.2538], ["Ge", 0.5014, 0.9986, 0.2538], ["Ge", 0.7486, 0.2514, 0.2538], ["Ge", 0.5014, 0.4986, 0.2538], ["Ge", 0.7486, 0.7514, 0.2538], ["Ge", 0.3736, 0.1236, 0.2113], ["Ge", 0.3736, 0.6236, 0.2113], ["Ge", 0.8736, 0.1236, 0.2113], ["Ge", 0.8736, 0.6236, 0.2113], ["Si", 0.1264, 0.3764, 0.2113], ["Si", 0.1264, 0.8764, 0.2113], ["Si", 0.6264, 0.3764, 0.2113], ["Si", 0.6264, 0.8764, 0.2113], ["Si", 0.2486, 0.9986, 0.1698], ["Si", 0.2486, 0.4986, 0.1698], ["Si", 0.7486, 0.9986, 0.1698], ["Si", 0.7486, 0.4986, 0.1698], ["Ge", 0.0014, 0.2514, 0.1698], ["Ge", 0.0014, 0.7514, 0.1698], ["Ge", 0.5014, 0.2514, 0.1698], ["Ge", 0.5014, 0.7514, 0.1698], ["Ge", 0.1264, 0.1236, 0.1274], ["Ge", 0.3736, 0.3764, 0.1274], ["Ge", 0.1264, 0.6236, 0.1274], ["Ge", 0.3736, 0.8764, 0.1274], ["Ge", 0.6264, 0.1236, 0.1274], ["Ge", 0.8736, 0.3764, 0.1274], ["Ge", 0.6264, 0.6236, 0.1274], ["Ge", 0.8736, 0.8764, 0.1274], ["Ge", 0.9968, 0.0059, 0.0862], ["Ge", 0.2458, 0.2539, 0.0863], ["Ge", 0.9962, 0.5051, 0.0846], ["Ge", 0.2451, 0.7556, 0.0857], ["Ge", 0.5095, 0.9978, 0.0841], ["Ge", 0.7447, 0.2549, 0.0836], ["Ge", 0.5006, 0.506, 0.0823], ["Ge", 0.7468, 0.7547, 0.081], ["Ge", 0.3772, 0.1265, 0.0485], ["Ge", 0.3678, 0.636, 0.0419], ["Ge", 0.8495, 0.1019, 0.0435], ["Ge", 0.8735, 0.6262, 0.0388], ["Si", 0.123, 0.3797, 0.0456], ["Si", 0.1309, 0.8913, 0.0471], ["Si", 0.6302, 0.3864, 0.0394], ["Si", 0.6406, 0.8954, 0.0364], ["Si", 0.2736, 0.9946, 0.0078], ["Si", 0.2589, 0.4882, 0.0057], ["Si", 0.7633, 0.9481, 0.9768], ["Si", 0.7922, 0.4646, 0.9987], ["Ge", 0.9928, 0.2421, 0.0108], ["Ge", 0.9923, 0.7853, 0.0063], ["Ge", 0.4699, 0.2764, 0.0073], ["Ge", 0.4815, 0.7816, 0.0019], ["O", 0.0447, 0.1876, 0.7047], ["O", 0.8187, 0.7722, 0.5705], ["O", 0.9577, 0.0015, 0.4811], ["O", 0.2297, 0.1821, 0.6553], ["Si", 0.939, 0.1972, 0.7375], ["Si", 0.1119, 0.6904, 0.8583], ["Si", 0.0862, 0.8568, 0.9228], ["O", 0.982, 0.2717, 0.7773], ["Si", 0.7474, 0.3824, 0.7157], ["O", 0.77, 0.2256, 0.4731], ["O", 0.9029, 0.36, 0.6227], ["O", 0.0415, 0.7943, 0.8825], ["O", 0.6389, 0.9005, 0.871], ["O", 0.4512, 0.2569, 0.9545], ["O", 0.8255, 0.2628, 0.7184], ["O", 0.0587, 0.1982, 0.599], ["O", 0.5396, 0.0874, 0.8369], ["O", 0.6176, 0.718, 0.6073], ["O", 0.5353, 0.2835, 0.8796], ["O", 0.3096, 0.4798, 0.5709], ["O", 0.8893, 0.9013, 0.9935], ["O", 0.1497, 0.0761, 0.435], ["Si", 0.1733, 0.1376, 0.5751], ["Si", 0.6734, 0.794, 0.9012], ["O", 0.89, 0.898, 0.6329], ["O", 0.7898, 0.6255, 0.8101], ["Si", 0.152, 0.7879, 0.564], ["O", 0.0646, 0.7629, 0.9592], ["O", 0.3489, 0.966, 0.7806], ["Si", 0.7224, 0.5883, 0.7679], ["O", 0.8946, 0.988, 0.5581], ["O", 0.0806, 0.9977, 0.6596], ["Si", 0.1762, 0.0442, 0.9271], ["O", 0.4078, 0.4199, 0.7636], ["O", 0.5609, 0.7033, 0.9094], ["O", 0.6499, 0.5299, 0.8654], ["O", 0.1018, 0.8265, 0.6075], ["O", 0.3456, 0.765, 0.7351], ["O", 0.062, 0.2622, 0.4768], ["Si", 0.6529, 0.8281, 0.7206], ["O", 0.3396, 0.3415, 0.6938], ["Si", 0.8221, 0.9052, 0.5897], ["O", 0.4559, 0.8951, 0.6156], ["Si", 0.6661, 0.0254, 0.8478], ["O", 0.4131, 0.4226, 0.4622], ["O", 0.4191, 0.583, 0.8586], ["O", 0.946, 0.4608, 0.4695], ["O", 0.464, 0.9443, 0.4634], ["O", 0.2903, 0.8273, 0.5624], ["O", 0.1939, 0.3442, 0.7611], ["O", 0.3663, 0.1902, 0.756], ["Si", 0.4201, 0.8475, 0.7671], ["O", 0.8795, 0.3557, 0.0093], ["O", 0.0312, 0.7741, 0.68], ["Si", 0.3678, 0.236, 0.6597], ["O", 0.7326, 0.1154, 0.8798], ["O", 0.1308, 0.5752, 0.8867], ["O", 0.598, 0.529, 0.7833], ["Si", 0.423, 0.3028, 0.4895], ["O", 0.1696, 0.1237, 0.7903], ["O", 0.875, 0.2733, 0.9144], ["O", 0.5148, 0.4723, 0.9252], ["O", 0.6454, 0.0339, 0.5057], ["O", 0.447, 0.9876, 0.5426], ["O", 0.0294, 0.4241, 0.9332], ["Si", 0.3543, 0.3421, 0.5738], ["Si", 0.0243, 0.644, 0.7001], ["O", 0.951, 0.6634, 0.7429], ["O", 0.0363, 0.9955, 0.9291], ["Si", 0.7789, 0.5904, 0.8573], ["O", 0.1452, 0.6469, 0.5606], ["O", 0.9589, 0.5493, 0.6707], ["O", 0.919, 0.8559, 0.7901], ["Si", 0.0055, 0.9774, 0.5259], ["Si", 0.2781, 0.0765, 0.761], ["O", 0.7464, 0.0011, 0.8086], ["O", 0.3707, 0.8962, 0.9939], ["O", 0.3043, 0.2268, 0.4801], ["Si", 0.0029, 0.329, 0.5893], ["O", 0.2454, 0.3717, 0.9011], ["Si", 0.2319, 0.6865, 0.7493], ["Si", 0.1586, 0.4741, 0.919], ["O", 0.4001, 0.3095, 0.618], ["O", 0.7104, 0.8535, 0.9443], ["O", 0.2459, 0.2538, 0.5614], ["O", 0.9011, 0.8659, 0.4205], ["O", 0.4422, 0.769, 0.8084], ["O", 0.2207, 0.0372, 0.7188], ["Si", 0.5322, 0.9407, 0.5069], ["O", 0.1363, 0.4569, 0.5158], ["O", 0.9097, 0.0677, 0.7555], ["Si", 0.7624, 0.1836, 0.9213], ["Si", 0.3513, 0.6703, 0.8261], ["O", 0.6125, 0.3543, 0.7294], ["O", 0.36, 0.3888, 0.0109], ["O", 0.1262, 0.2995, 0.8389], ["Si", 0.0219, 0.3781, 0.5017], ["O", 0.2044, 0.1453, 0.8953], ["O", 0.095, 0.4398, 0.5943], ["O", 0.2705, 0.0416, 0.5931], ["Si", 0.591, 0.8514, 0.6252], ["O", 0.2453, 0.738, 0.8504], ["O", 0.7976, 0.4814, 0.7475], ["Si", 0.6518, 0.1425, 0.4737], ["O", 0.2252, 0.9075, 0.9195], ["Si", 0.1448, 0.1031, 0.6835], ["O", 0.8025, 0.5686, 0.6079], ["Si", 0.8329, 0.9588, 0.7716], ["Si", 0.547, 0.4005, 0.7698], ["Si", 0.366, 0.9394, 0.5797], ["O", 0.6818, 0.6113, 0.5383], ["O", 0.3501, 0.2367, 0.8415], ["O", 0.0689, 0.8468, 0.5293], ["O", 0.5382, 0.2283, 0.4763], ["O", 0.4482, 0.3286, 0.5369], ["Si", 0.8567, 0.4833, 0.6425], ["O", 0.5463, 0.8795, 0.7483], ["O", 0.1095, 0.0706, 0.5378], ["Si", 0.3248, 0.3238, 0.7413], ["O", 0.6172, 0.838, 0.6737], ["Si", 0.6433, 0.6877, 0.4985], ["O", 0.5737, 0.805, 0.5157], ["O", 0.6691, 0.2806, 0.9404], ["O", 0.7491, 0.4425, 0.6717], ["O", 0.775, 0.0801, 0.9563], ["Si", 0.7285, 0.6642, 0.5814], ["O", 0.689, 0.6953, 0.7372], ["O", 0.8746, 0.4936, 0.8753], ["O", 0.7647, 0.9112, 0.7321], ["O", 0.5625, 0.2994, 0.8042], ["Si", 0.5398, 0.3282, 0.9245], ["O", 0.2198, 0.0818, 0.9725], ["O", 0.1358, 0.7843, 0.7666], ["O", 0.8048, 0.4843, 0.9501], ["O", 0.5617, 0.6099, 0.468], ["Si", 0.1183, 0.2603, 0.7914], ["O", 0.2808, 0.6084, 0.7883], ["O", 0.6432, 0.0878, 0.4279], ["Si", 0.1726, 0.5083, 0.5601], ["Si", 0.0025, 0.7437, 0.7799], ["O", 0.0274, 0.6628, 0.8203], ["O", 0.7591, 0.7329, 0.4736], ["Si", 0.8935, 0.418, 0.9167], ["O", 0.1611, 0.6095, 0.7152], ["O", 0.222, 0.5241, 0.96], ["Si", 0.5322, 0.5726, 0.8891], ["O", 0.1175, 0.6297, 0.4409], ["O", 0.7823, 0.7129, 0.8841], ["O", 0.4615, 0.1402, 0.6724], ["Si", 0.4936, 0.2241, 0.8378], ["Si", 0.2337, 0.2631, 0.8686], ["O", 0.6861, 0.9407, 0.6026], ["Si", 0.0265, 0.8739, 0.6451], ["O", 0.9519, 0.3375, 0.5427]]}, "structure_after_r2scan": {"lattice_angstrom": [[11.229, 0.0, 0.0], [0.0, 11.229, 0.0], [0.0, 0.0, 33.059]], "sites_fractional": [["Ge", 0.9968, 0.9942, 0.4263], ["Ge", 0.1678, 0.2294, 0.4413], ["Ge", 0.0048, 0.517, 0.4217], ["Ge", 0.2079, 0.7233, 0.4108], ["Ge", 0.498, 0.0122, 0.4108], ["Ge", 0.7444, 0.235, 0.4156], ["Ge", 0.5011, 0.5063, 0.4277], ["Ge", 0.773, 0.7765, 0.4199], ["Ge", 0.3498, 0.1478, 0.3839], ["Ge", 0.3732, 0.6157, 0.3812], ["Ge", 0.8852, 0.1182, 0.3796], ["Ge", 0.8653, 0.6221, 0.3795], ["Si", 0.1263, 0.3716, 0.3863], ["Si", 0.1233, 0.8894, 0.379], ["Si", 0.6219, 0.3806, 0.3823], ["Si", 0.6246, 0.8729, 0.3786], ["Si", 0.2568, 0.0042, 0.3392], ["Si", 0.2455, 0.4906, 0.3406], ["Si", 0.7497, 0.9987, 0.3389], ["Si", 0.746, 0.496, 0.3391], ["Ge", 0.0046, 0.2549, 0.34], ["Ge", 0.0011, 0.7493, 0.3399], ["Ge", 0.4971, 0.248, 0.3404], ["Ge", 0.4986, 0.7475, 0.3392], ["Ge", 0.1264, 0.1236, 0.2972], ["Ge", 0.3736, 0.3764, 0.2972], ["Ge", 0.1264, 0.6236, 0.2972], ["Ge", 0.3736, 0.8764, 0.2972], ["Ge", 0.6264, 0.1236, 0.2972], ["Ge", 0.8736, 0.3764, 0.2972], ["Ge", 0.6264, 0.6236, 0.2972], ["Ge", 0.8736, 0.8764, 0.2972], ["Ge", 0.0014, 0.9986, 0.2538], ["Ge", 0.2486, 0.2514, 0.2538], ["Ge", 0.0014, 0.4986, 0.2538], ["Ge", 0.2486, 0.7514, 0.2538], ["Ge", 0.5014, 0.9986, 0.2538], ["Ge", 0.7486, 0.2514, 0.2538], ["Ge", 0.5014, 0.4986, 0.2538], ["Ge", 0.7486, 0.7514, 0.2538], ["Ge", 0.3736, 0.1236, 0.2113], ["Ge", 0.3736, 0.6236, 0.2113], ["Ge", 0.8736, 0.1236, 0.2113], ["Ge", 0.8736, 0.6236, 0.2113], ["Si", 0.1264, 0.3764, 0.2113], ["Si", 0.1264, 0.8764, 0.2113], ["Si", 0.6264, 0.3764, 0.2113], ["Si", 0.6264, 0.8764, 0.2113], ["Si", 0.2486, 0.9986, 0.1698], ["Si", 0.2486, 0.4986, 0.1698], ["Si", 0.7486, 0.9986, 0.1698], ["Si", 0.7486, 0.4986, 0.1698], ["Ge", 0.0014, 0.2514, 0.1698], ["Ge", 0.0014, 0.7514, 0.1698], ["Ge", 0.5014, 0.2514, 0.1698], ["Ge", 0.5014, 0.7514, 0.1698], ["Ge", 0.1264, 0.1236, 0.1274], ["Ge", 0.3736, 0.3764, 0.1274], ["Ge", 0.1264, 0.6236, 0.1274], ["Ge", 0.3736, 0.8764, 0.1274], ["Ge", 0.6264, 0.1236, 0.1274], ["Ge", 0.8736, 0.3764, 0.1274], ["Ge", 0.6264, 0.6236, 0.1274], ["Ge", 0.8736, 0.8764, 0.1274], ["Ge", 0.9952, 0.0054, 0.0862], ["Ge", 0.2454, 0.2539, 0.0867], ["Ge", 0.994, 0.5062, 0.084], ["Ge", 0.2407, 0.7584, 0.0848], ["Ge", 0.5052, 0.0004, 0.0831], ["Ge", 0.7454, 0.2564, 0.083], ["Ge", 0.4975, 0.5053, 0.0813], ["Ge", 0.7458, 0.7536, 0.08], ["Ge", 0.367, 0.1231, 0.0463], ["Ge", 0.3522, 0.6263, 0.0403], ["Ge", 0.8357, 0.0861, 0.0436], ["Ge", 0.8674, 0.6198, 0.0358], ["Si", 0.1192, 0.375, 0.0455], ["Si", 0.1202, 0.8881, 0.0441], ["Si", 0.6247, 0.3808, 0.0371], ["Si", 0.6385, 0.8961, 0.0348], ["Si", 0.2632, 0.9908, 0.0046], ["Si", 0.2488, 0.4769, 0.0012], ["Si", 0.7427, 0.9312, 0.971], ["Si", 0.7836, 0.4573, 0.9948], ["Ge", 0.9653, 0.2425, 0.0242], ["Ge", 0.9811, 0.7797, 0.0031], ["Ge", 0.462, 0.2709, 0.0054], ["Ge", 0.4649, 0.7869, 0.0089], ["O", 0.0197, 0.1637, 0.6971], ["O", 0.7991, 0.7645, 0.5666], ["O", 0.9432, 0.9975, 0.4766], ["O", 0.2105, 0.171, 0.6504], ["Si", 0.9158, 0.178, 0.7303], ["Si", 0.0913, 0.6783, 0.8548], ["Si", 0.0727, 0.8451, 0.9197], ["O", 0.9596, 0.2533, 0.7697], ["Si", 0.7231, 0.3638, 0.7105], ["O", 0.7507, 0.233, 0.4707], ["O", 0.8805, 0.3564, 0.6171], ["O", 0.0245, 0.7831, 0.8795], ["O", 0.6181, 0.8844, 0.8653], ["O", 0.4332, 0.244, 0.9533], ["O", 0.8044, 0.2462, 0.7107], ["O", 0.0398, 0.1981, 0.5948], ["O", 0.515, 0.0703, 0.8322], ["O", 0.5914, 0.7123, 0.5994], ["O", 0.4994, 0.2603, 0.8772], ["O", 0.2909, 0.4737, 0.5658], ["O", 0.871, 0.8839, 0.9854], ["O", 0.1423, 0.0783, 0.4308], ["Si", 0.1535, 0.1347, 0.5713], ["Si", 0.6492, 0.7777, 0.8959], ["O", 0.8722, 0.8947, 0.6276], ["O", 0.7676, 0.6081, 0.8049], ["Si", 0.1304, 0.7763, 0.5599], ["O", 0.0548, 0.7519, 0.9564], ["O", 0.3241, 0.9466, 0.7747], ["Si", 0.7008, 0.5705, 0.7626], ["O", 0.8708, 0.9818, 0.5526], ["O", 0.0738, 0.9794, 0.65], ["Si", 0.1616, 0.0321, 0.9234], ["O", 0.3864, 0.4004, 0.7605], ["O", 0.5359, 0.6877, 0.9026], ["O", 0.6261, 0.513, 0.8596], ["O", 0.0723, 0.7907, 0.604], ["O", 0.316, 0.748, 0.7289], ["O", 0.0347, 0.2583, 0.469], ["Si", 0.6302, 0.8092, 0.7154], ["O", 0.3203, 0.3265, 0.6902], ["Si", 0.8015, 0.8987, 0.5851], ["O", 0.436, 0.8895, 0.6115], ["Si", 0.6427, 0.0113, 0.8434], ["O", 0.4117, 0.4306, 0.4625], ["O", 0.3956, 0.5646, 0.8521], ["O", 0.9304, 0.4644, 0.4659], ["O", 0.455, 0.9528, 0.4586], ["O", 0.2673, 0.8198, 0.5608], ["O", 0.1715, 0.3254, 0.7559], ["O", 0.344, 0.1708, 0.7505], ["Si", 0.394, 0.8281, 0.7607], ["O", 0.8759, 0.3482, 0.999], ["O", 0.9989, 0.7667, 0.6777], ["Si", 0.3494, 0.224, 0.6554], ["O", 0.7089, 0.1013, 0.8752], ["O", 0.1138, 0.564, 0.8831], ["O", 0.5766, 0.5114, 0.7778], ["Si", 0.4071, 0.3062, 0.4875], ["O", 0.1442, 0.1046, 0.7834], ["O", 0.8524, 0.2595, 0.9093], ["O", 0.49, 0.4565, 0.9191], ["O", 0.6284, 0.0332, 0.5045], ["O", 0.4238, 0.977, 0.5377], ["O", 0.0096, 0.4098, 0.9273], ["Si", 0.3365, 0.3367, 0.5708], ["Si", 0.9934, 0.6345, 0.6967], ["O", 0.9229, 0.6507, 0.7401], ["O", 0.0224, 0.9832, 0.9262], ["Si", 0.7555, 0.5735, 0.8524], ["O", 0.1307, 0.6389, 0.548], ["O", 0.9263, 0.5433, 0.6665], ["O", 0.8948, 0.8432, 0.7871], ["Si", 0.9861, 0.9747, 0.5222], ["Si", 0.2548, 0.0579, 0.7553], ["O", 0.7225, 0.9913, 0.8036], ["O", 0.3628, 0.8943, 0.9893], ["O", 0.2838, 0.2415, 0.4766], ["Si", 0.9816, 0.3271, 0.5842], ["O", 0.2236, 0.3582, 0.8942], ["Si", 0.2034, 0.6706, 0.7444], ["Si", 0.139, 0.4592, 0.9143], ["O", 0.3796, 0.3053, 0.6151], ["O", 0.683, 0.8376, 0.9393], ["O", 0.2294, 0.2485, 0.5573], ["O", 0.901, 0.8618, 0.4138], ["O", 0.419, 0.7481, 0.8012], ["O", 0.2008, 0.0196, 0.7123], ["Si", 0.5154, 0.9385, 0.5031], ["O", 0.1224, 0.4406, 0.5097], ["O", 0.8849, 0.0497, 0.7487], ["Si", 0.7406, 0.1696, 0.9167], ["Si", 0.3269, 0.6523, 0.82], ["O", 0.5903, 0.3327, 0.7259], ["O", 0.3643, 0.3956, 0.0059], ["O", 0.1004, 0.2794, 0.8331], ["Si", 0.0009, 0.3718, 0.4964], ["O", 0.1848, 0.131, 0.8903], ["O", 0.0725, 0.4396, 0.5875], ["O", 0.2497, 0.036, 0.588], ["Si", 0.5704, 0.8431, 0.6202], ["O", 0.2235, 0.7243, 0.8441], ["O", 0.7752, 0.4631, 0.7419], ["Si", 0.635, 0.1471, 0.4755], ["O", 0.211, 0.896, 0.915], ["Si", 0.1266, 0.0858, 0.6769], ["O", 0.7727, 0.5595, 0.6036], ["Si", 0.8085, 0.944, 0.7675], ["Si", 0.5258, 0.3817, 0.7663], ["Si", 0.3448, 0.9326, 0.5762], ["O", 0.6666, 0.6071, 0.5318], ["O", 0.3237, 0.2204, 0.8341], ["O", 0.0506, 0.8455, 0.5266], ["O", 0.5152, 0.2224, 0.4731], ["O", 0.4343, 0.3225, 0.535], ["Si", 0.827, 0.4744, 0.6383], ["O", 0.518, 0.8596, 0.7403], ["O", 0.0871, 0.0713, 0.5337], ["Si", 0.3038, 0.3059, 0.7374], ["O", 0.6023, 0.8216, 0.6677], ["Si", 0.6377, 0.69, 0.4928], ["O", 0.5588, 0.8026, 0.5087], ["O", 0.6473, 0.2679, 0.9344], ["O", 0.7204, 0.4265, 0.6667], ["O", 0.7525, 0.0647, 0.9515], ["Si", 0.7062, 0.6575, 0.5762], ["O", 0.6655, 0.6755, 0.7311], ["O", 0.8512, 0.4772, 0.8704], ["O", 0.7399, 0.8915, 0.7289], ["O", 0.5417, 0.2838, 0.8018], ["Si", 0.5154, 0.3127, 0.9208], ["O", 0.2094, 0.0726, 0.9679], ["O", 0.1091, 0.7689, 0.7623], ["O", 0.7859, 0.4751, 0.9456], ["O", 0.5705, 0.6178, 0.4569], ["Si", 0.0941, 0.2412, 0.7856], ["O", 0.2541, 0.5905, 0.7825], ["O", 0.6384, 0.0999, 0.4266], ["Si", 0.1552, 0.5005, 0.5531], ["Si", 0.9768, 0.7298, 0.7771], ["O", 0.0033, 0.6501, 0.8176], ["O", 0.757, 0.7441, 0.4719], ["Si", 0.8722, 0.4038, 0.9124], ["O", 0.1305, 0.5969, 0.7098], ["O", 0.2052, 0.5046, 0.9556], ["Si", 0.508, 0.556, 0.8831], ["O", 0.1078, 0.6339, 0.4372], ["O", 0.7582, 0.6966, 0.8788], ["O", 0.4441, 0.1271, 0.6647], ["Si", 0.4677, 0.2065, 0.8338], ["Si", 0.21, 0.2476, 0.8628], ["O", 0.6651, 0.9328, 0.5974], ["Si", 0.0055, 0.858, 0.6403], ["O", 0.9313, 0.3319, 0.5373]]}, "definitions": "The barrier for holes is the channel's valence edge less the insulator's, and that for electrons is the insulator's conduction edge less the channel's. By our own rule, the glass's valence edge passes over one filled level for every 20 anions, which in oxides usually puts it 0.2 to 0.7 eV under the highest, and with nitrogen can put it further. Its conduction edge passes over up to as many empty levels that are spread over fewer than ten atoms.", "run_times": ["r²SCAN and HSE06 on the channel's crystal in our DFT code (8 atoms): 227 s on 16 vCPUs (AMD EPYC).", "melt, quench and vibrations of the glass with PET-MAD, 6 runs (117 atoms): 2,438 to 2,602 s each on 4 vCPUs (AMD EPYC).", "r²SCAN relaxation of the glass in our DFT code, 6 runs (117 atoms): 114 to 294 s each on 16 vCPUs (AMD EPYC, Intel Xeon).", "levels of the glass in our DFT code, once with HSE06 and twice with dielectric-dependent PBE0, 6 runs (117 atoms): 205 to 374 s each on 16 vCPUs (AMD EPYC, Intel Xeon).", "melt and quench of the insulator on the channel with PET-MAD, 10 runs (242 atoms): 993 to 1,383 s each on 16 vCPUs (AMD EPYC).", "r²SCAN relaxation of the stack in our DFT code, 10 runs (242 atoms): 190 to 1,127 s each on 16 vCPUs (AMD EPYC, Intel Xeon)."]}